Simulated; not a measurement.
{"formula": "CeAgAs2", "space_group": "P4/nmm", "property": "magnetic ground state among collinear orders", "method": {"name": "r²SCAN", "program": "dft", "known_error": "On compounds of Ce, Yb and the actinides in our tests, it told rightly whether a magnet has a net moment or is an antiferromagnet in 29 of 41, and gave moments to 30 of 43 that have no magnetic order."}, "notes": ["The moments are spins alone, and a site's is that within a sphere whose radius is about 0.4 of its atom's shortest bond.", "A measured crystal that otherwise matches it is reported with a distortion to a lower symmetry, which the calculated one lacks.", "A real form can lie above another if it is made at high pressure or temperature. DFT can also misrank two forms, as r²SCAN puts rutile above anatase, and hcp Co above bcc.", "r²SCAN leaves the 4f electron of trivalent Ce at the Fermi level, which can make an insulator a metal. A partly filled 4f shell has several states in r²SCAN, and a calculation can end in one that is up to 0.1 eV per atom above the lowest.", "r²SCAN can give a metal moments that are too large, or that the real one lacks, and can choose the wrong order.", "The moment on Ce is the spin alone, without the orbital moment, which opposes the spin and is usually larger."], "caution": "Some of these results are doubtful; see the notes after them.", "values": {"magnetic_order": "antiferromagnetic", "kind_of_order_is_decided_in_this_method": false, "net_moment_μB_per_formula_unit": 0.0, "site_moments_μB": {"Ce": [0.78, -0.78]}, "list_of_orders": [{"order": "spins opposed in none of the Ce–Ce pairs at 4.07 Å, none at 5.44 Å and all at 6.41 Å", "energy_meV_per_magnetic_atom": -57}, {"order": "the ground state's order (spins opposed in all of the Ce–Ce pairs at 4.07 Å, half at 5.44 Å and half at 6.41 Å)", "energy_meV_per_magnetic_atom": -55}, {"order": "spins opposed in half of the Ce–Ce pairs at 4.07 Å, half at 5.44 Å and half at 6.41 Å", "energy_meV_per_magnetic_atom": -35}, {"order": "parallel spins", "energy_meV_per_magnetic_atom": 0}]}, "measured": ["The measured magnetic order is antiferromagnetic, down to 1.8 K, by magnetic susceptibility and magnetisation, on a single crystal, for the crystal whose published structure has space group Pbcm (Mondal et al., arXiv:1807.07265, 2018).", "A real order can be non-collinear, or repeat over a longer distance than any of the few arrangements that are calculated.", "Measured on CeAgAs2 (orthorhombic ordered variant of HfCuSi2 type, Pbcm): saturation moment per atom 0.3 μB (single crystal, in a saturating field, 2 K, isothermal magnetisation)."], "structure": {"origin_choice": 2, "cell": {"a": 4.055, "c": 10.549}, "sites": [["Ce", "2c", 0.25, 0.25, 0.2748], ["Ag", "2a", 0.75, 0.25, 0], ["As", "2b", 0.75, 0.25, 0.5], ["As", "2c", 0.25, 0.25, 0.8211]], "relaxed_in": "r²SCAN", "starting_structure": "a calculated one from the Materials Project"}, "ground_state": {"method": "r²SCAN", "program": "dft", "energy_above_hull_meV_per_atom": 6}, "notes_on_the_results": {"notes": ["By their coarse meshes of k-points, the list's energies can be several meV off.", "The crystal lies 6 meV per atom above another structure of this formula, one from the Materials Project in space group Pmma.", "The magnetic order is undecided, since the states that were compared may fill their orbitals differently. The values are for the one that ends lowest. Spins are opposed in all of the Ce–Ce pairs at 4.05 Å and in half at 5.55 Å. The spins form alternating (110) layers, 2.9 Å apart.", "This is the lowest state found from seven collinear starts. The list's distances and energies, per Ce, are from rougher runs with fewer k-points, on the structure relaxed from parallel spins. With the two compared states relaxed and with the full k-points, this state lies 75 meV per Ce below parallel spins. The order that is lowest in the list has no final run to set against this one, so the pattern of the opposed spins is in doubt. The list leaves out further states, from +1.5 up.", "In our runs on such 4f spins, the parallel order and the best opposed one mostly lie within a few meV, so a difference this large probably comes from another filling of the 4f orbitals. So the order is in doubt."]}}